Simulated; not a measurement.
{"formula": "NbP2", "space_group": "C2/m", "property": "shifts of the vibrations at Γ with pressure", "method": {"name": "harmonic modes at Γ, from force constants by perturbation theory in r²SCAN, in cells with 2% less and more volume, with the shape and atoms relaxed", "program": "The DFT code, with our own scripts for the modes and their slopes", "known_error": "In our only test on a metal, Sb, the slope was nearly twice the measured one, while in 14 insulators without moments, half of 62 measured slopes, all under 10 cm⁻¹ per GPa, were met within 0.4."}, "notes": ["A Grüneisen parameter is −d ln ν/d ln V, and a slope is that times the frequency over the bulk modulus, both at zero pressure and 0 K.", "In our tests on 20 non-magnetic metals in r²SCAN, 1.5 times the k-points along each axis changed the highest line's Grüneisen parameter by 3% or less in 18, and by 10 and 14% in the other two.", "In our tests, two codes' Grüneisen parameters differed by up to 0.15 for lines above 170 cm⁻¹, and mostly by up to 0.4 for those from 90 to 150, and none under 90 was compared.", "The cell's angles change too, so the axes' changes needn't add up to the volume's.", "The k-points can move a metal's low modes far: in our tests a denser mesh raised one by half in one metal, and made a large imaginary one real in another."], "caution": "Some of these results are doubtful; see the notes after them.", "values": {"highest_mode_slope_cm-1_per_GPa": 4.3, "highest_mode_gruneisen_parameter": 1.56, "least_gruneisen_parameter_of_modes_from_50_cm-1": -0.1, "modes": [{"frequency_cm-1": 175, "symmetry": "Ag", "allowed_in": "Raman", "gruneisen_parameter": -0.1, "slope_cm-1_per_GPa": -0.1, "kinetic_energy_and_motion": "Nb 61%, P 39%"}, {"frequency_cm-1": 199, "symmetry": "Bg", "allowed_in": "Raman", "gruneisen_parameter": 0.93, "slope_cm-1_per_GPa": 1.2, "kinetic_energy_and_motion": "Nb 72%, P 28%"}, {"frequency_cm-1": 224, "symmetry": "Bu", "allowed_in": "infrared", "gruneisen_parameter": 1.04, "slope_cm-1_per_GPa": 1.5, "kinetic_energy_and_motion": "P 92%; shifts P₂ groups"}, {"frequency_cm-1": 230, "symmetry": "Au", "allowed_in": "infrared", "gruneisen_parameter": 1.57, "slope_cm-1_per_GPa": 2.3, "kinetic_energy_and_motion": "P 94%; shifts P₂ groups"}, {"frequency_cm-1": 256, "symmetry": "Bg", "allowed_in": "Raman", "gruneisen_parameter": 1.45, "slope_cm-1_per_GPa": 2.3, "kinetic_energy_and_motion": "P 93%"}, {"frequency_cm-1": 258, "symmetry": "Ag", "allowed_in": "Raman", "gruneisen_parameter": 0.94, "slope_cm-1_per_GPa": 1.5, "kinetic_energy_and_motion": "Nb 74%, P 26%"}, {"frequency_cm-1": 265, "symmetry": "Bg", "allowed_in": "Raman", "gruneisen_parameter": 1.47, "slope_cm-1_per_GPa": 2.5, "kinetic_energy_and_motion": "P 79%, Nb 21%"}, {"frequency_cm-1": 302, "symmetry": "Ag", "allowed_in": "Raman", "gruneisen_parameter": 1.4, "slope_cm-1_per_GPa": 2.7, "kinetic_energy_and_motion": "P 57%, Nb 43%; stretches Nb–P"}, {"frequency_cm-1": 306, "symmetry": "Bu", "allowed_in": "infrared", "gruneisen_parameter": 0.96, "slope_cm-1_per_GPa": 1.9, "kinetic_energy_and_motion": "P 89%"}, {"frequency_cm-1": 312, "symmetry": "Au", "allowed_in": "infrared", "gruneisen_parameter": 1.54, "slope_cm-1_per_GPa": 3.0, "kinetic_energy_and_motion": "P 66%, Nb 34%; stretches Nb–P"}, {"frequency_cm-1": 356, "symmetry": "Ag", "allowed_in": "Raman", "gruneisen_parameter": 1.17, "slope_cm-1_per_GPa": 2.6, "kinetic_energy_and_motion": "P 97%; turns P₂ groups"}, {"frequency_cm-1": 367, "symmetry": "Bu", "allowed_in": "infrared", "gruneisen_parameter": 1.7, "slope_cm-1_per_GPa": 3.9, "kinetic_energy_and_motion": "P 71%, Nb 29%; shifts P₂ groups"}, {"frequency_cm-1": 386, "symmetry": "Ag", "allowed_in": "Raman", "gruneisen_parameter": 1.53, "slope_cm-1_per_GPa": 3.7, "kinetic_energy_and_motion": "P 85%, Nb 15%; stretches Nb–P"}, {"frequency_cm-1": 407, "symmetry": "Bu", "allowed_in": "infrared", "gruneisen_parameter": 1.5, "slope_cm-1_per_GPa": 3.9, "kinetic_energy_and_motion": "P 68%, Nb 32%; stretches Nb–P"}, {"frequency_cm-1": 440, "symmetry": "Ag", "allowed_in": "Raman", "gruneisen_parameter": 1.56, "slope_cm-1_per_GPa": 4.3, "kinetic_energy_and_motion": "P 96%; stretches P–P"}], "bulk_modulus_GPa": 158, "percent_change_of_axes_for_1_percent_of_volume": {"a": 0.27, "b": 0.43, "c": 0.32}}, "structure": {"cell": {"a": 8.874, "b": 3.294, "c": 7.558, "beta": 119.06}, "sites": [["Nb", "4i", 0.1598, 0, 0.2008], ["P", "4i", 0.1332, 0, 0.5265], ["P", "4i", 0.4032, 0, 0.0988]], "relaxed_in": "r²SCAN", "starting_structure": "a calculated one from the Materials Project"}, "ground_state": {"method": "r²SCAN", "program": "dft", "energy_above_hull_meV_per_atom": 0, "magnetic_order": "none"}, "notes_on_the_results": {"notes": ["If it's really a metal, free electrons largely hide the infrared lines.", "A separate calculation of its harmonic spectrum, by frozen waves, found no imaginary mode at its own wavevectors."]}, "run_times": {"this_property": ["r²SCAN relaxation in a fixed cell, 7 runs (6 atoms, 960 k-points): from 9 s (2 steps) to 16 s (5 steps) on 16 vCPUs, summing to 88 s.", "r²SCAN DFPT Γ-point phonons with their ground state, 3 runs (6 atoms, 960 k-points): 6.0 to 6.5 min each on 16 vCPUs, summing to 19 min.", "Together these used 5.4 vCPU-hours."]}}